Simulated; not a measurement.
{"material": "amorphous Ge₁₆Se₇₅S₉", "nominal_atomic_percent": {"Ge": 16.0, "S": 9.0, "Se": 75.0}, "how_its_cells_were_made": "A learned potential (a NEP) cooled 6 melts of about 100 atoms (starting temperature 1200 K) at 0.7 K/ps, under 0.3 GPa, and another, PET-MAD, annealed them. VASP, in r²SCAN+rVV10 without spin, then relaxed each glass's atoms and volume at 0 K. The melts were cooled under a load, which was chosen to bring six trial glasses near their measured densities. So fast a quench leaves more disorder than a real glass has, and the composition may really crystallise or unmix.", "cells": 6, "density": {"method": "The volume that VASP's r²SCAN+rVV10 gave after the learned potential's quench.", "known_error": "It was about 4% under the measured density in 32 chalcogenide glasses and films.", "g_per_cm3": 3.96}, "thermal_conductivity": {"method": "Calculated by the harmonic theory of Allen and Feldman, in r²SCAN+rVV10 without spin, by our plane-wave PAW DFT code. That relaxed each cell's atoms again at its volume, to 0.003 eV/Å, and found its force constants by perturbation theory, at 300 eV and Γ. They were interpolated to 4×4×4 wavevectors, with the long-ranged forces of the Born charges. A mode's diffusivity sums its couplings to the others by the heat flux, and we gave that sum's delta function a Gaussian's standard deviation of 0.39 to 0.4 meV, which is four spacings of the lower half of the modes. The modes have Bose–Einstein statistics, and the structure is frozen at every temperature. Anharmonicity, the long free paths of sound waves, any electrons' heat and a film's interfaces are left out.", "known_error": "It usually reads low, and it failed its check on changes. For about 35 chalcogenide glasses and films at room temperature, it gave a median of about 0.75 of the measured value, and 0.6 to 1.15 for eight in ten. Most bulk selenides read about 0.7, as did Ge₂Sb₂Te₅, the best-measured film, while one laboratory's films and two Te-rich glasses mostly read high. It followed the changes among bulk Ge–Ga–Se glasses, but among like tellurides it did worse than assuming none. Other temperatures are unchecked, and many such glasses soften or crystallise below 600 K.", "numerical_tests": "In tests on about ten chalcogenide cells, another k-point moved the value at 300 K by up to 4%, and the recommended 500 eV by about 1% at most. Leaving out the Born charges' forces lowered it by 2 to 6%. VASP's force constants, with our own sum, gave 7% more in one cell. Twice the atoms moved GeSe₂'s by −1 ± 3%.", "cautions": ["Some of these results are doubtful; see the notes after them."], "at_300_k_w_per_m_k": 0.127, "its_standard_error_over_the_cells": 0.005, "by_cell_at_300_k_w_per_m_k": {"1": 0.117, "2": 0.136, "3": 0.145, "4": 0.129, "5": 0.117, "6": 0.116}, "thermal_diffusivity_at_300_k_mm2_per_s": 0.101, "by_temperature_w_per_m_k": {"100 K": 0.116, "150 K": 0.122, "200 K": 0.125, "250 K": 0.126, "300 K": 0.127, "400 K": 0.128, "500 K": 0.128, "600 K": 0.128}, "notes_on_the_results": {"cautions": ["In cells 2 and 5, some interpolated modes away from Γ are imaginary, and are left out."]}}, "minimum_thermal_conductivity": {"method": "Cahill and Pohl's formula, for comparison, with the speeds of sound from Voigt's averages of VASP's r²SCAN+rVV10 elastic constants. For those a learned potential proposed how the ions follow a strain.", "known_error": "It reads high. For about 35 chalcogenides, the value at 300 K was a median 1.3 times the measured one, and 1.1 to 2.1 for eight in ten. Such cells' Young's moduli average about 14% under the measured ones, so the speeds are probably a little low.", "longitudinal_and_transverse_speeds_km_per_s": [2.05, 1.04], "at_300_k_w_per_m_k": 0.23, "at_high_temperature_w_per_m_k": 0.23}, "thermodynamics": {"method": "Our harmonic sums over the same r²SCAN+rVV10 modes of our DFT code, at constant volume.", "known_error": "They weren't checked against measurements. They leave out anharmonicity, expansion, the glass transition and the configurational entropy.", "heat_capacity_j_per_g_k": {"100 K": 0.227, "150 K": 0.273, "200 K": 0.297, "250 K": 0.31, "300 K": 0.318, "400 K": 0.326, "500 K": 0.33, "600 K": 0.333}, "vibrational_entropy_at_300_k_j_per_k_and_mole_of_atoms": 41.1, "zero_point_energy_mev_per_atom": 28.4}, "vibrations": {"method": "Our sums over the same harmonic r²SCAN+rVV10 modes and Allen–Feldman diffusivities of our DFT code, with the cells pooled. A participation ratio is 1 where all atoms share a mode's energy equally.", "known_error": "They weren't checked against measurements. In four cells of various glasses, VASP's wavenumbers agreed within about 5 cm⁻¹ (root mean square). So small a cell describes the lowest band poorly, and overstates a localised mode's participation ratio.", "columns": ["per cent of the modes", "their mean diffusivity in mm²/s", "per cent of the conductivity at 300 K", "their mean participation ratio at Γ", "per cent of the infrared intensity at Γ, by the Born charges of every cell"], "by_wavenumber_per_cm": {"0 to 50": [18.3, 0.262, 50.6, 0.45, 1.6], "50 to 100": [24.2, 0.134, 34.0, 0.42, 4.8], "100 to 150": [16.6, 0.061, 10.4, 0.29, 6.4], "150 to 200": [5.1, 0.008, 0.4, 0.08, 3.7], "200 to 250": [10.4, 0.01, 1.0, 0.08, 15.7], "250 to 300": [17.0, 0.02, 3.1, 0.12, 37.8], "300 to 350": [3.7, 0.01, 0.3, 0.06, 11.9], "350 to 400": [4.1, 0.006, 0.2, 0.03, 16.4], "400 to 450": [0.6, 0.002, 0.0, 0.02, 1.7]}}, "dielectric_response": {"method": "Perturbation theory in r²SCAN+rVV10 by our DFT code, on one shifted k-point, with the ions' part from the harmonic modes at Γ. One soft mode can dominate that part in a cell, so these are medians over every cell.", "known_error": "These weren't checked against measurements, and defect levels in a quenched cell's gap can inflate them. In 99 chalcogenide cells the electronic constant was a median 6% above that of a method in VASP, and the static one 9%. In cell 2, the program warned that the k-points may be too few for this response.", "electronic_dielectric_constant": 6.31, "static_dielectric_constant": 7.7, "mean_born_charges_e": {"Ge": 2.35, "S": -0.92, "Se": -0.38}}, "run_times": ["r²SCAN+rVV10 relaxation, perturbation theory with a field and Allen–Feldman sums in our DFT code, 6 runs (100 atoms): 960 to 1,250 s each on 16 vCPUs (AMD EPYC)."]}